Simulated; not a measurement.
{"formula": "LiBaVF6", "space_group": "C2", "property": "effective masses", "method": {"name": "r²SCAN+U without spin–orbit coupling or phonons, as the bare bands' conductivity masses, averaged over each edge's carriers at 300 K", "program": "The DFT code and BoltzTraP2 26.3.1"}, "notes": ["A carrier's mass is the harmonic mean over directions.", "The distance to the next band is the least at one k-point, among the states within 0.1 eV of the edge.", "A density-of-states mass is that of one band with both spins which would hold as many carriers.", "The moments are held in their order, which a real crystal may have lost at 300 K. Another order, even of nearly the same energy, can halve or double a heavy mass.", "Values are capped at 50 mₑ. A heavier mass is only rough, and the interpolation's noise can make it far too light.", "These masses can depend strongly on the U, and with the same U two codes differed by a quarter in one of our tests. Real carriers in such a crystal may hop as small polarons, which are left out.", "Coordinates of k are in the reciprocal axes of the conventional cell.", "The remaining notes are on the crystal's structure and ground state.", "The crystal's structure is within 0.1 Å of space group P312.", "In our tests on five chlorides and bromides, the gap in r²SCAN with a U was up to 1.5 eV too narrow. We have tested no fluoride, whose gap may be several eV too narrow.", "r²SCAN+U can choose the wrong magnetic order, or give one to a crystal that really has none.", "With a U, an order of the d orbitals can distort a crystal far more than it really does."], "caution": "Some of these results are doubtful; see the notes after them.", "values": {"electron_mass_mₑ": "over 50", "electron_masses_by_direction_mₑ": {"along [101]": "over 50", "at 3° from [10−1]": "over 50", "along b": "over 50"}, "electron_density_of_states_mass_mₑ": 32, "effective_density_of_conduction_states_at_300_K_per_cm3": 4.5e+21, "conduction_bottom_at": "zone-boundary point k = (0.5, 0.5, −0.5)", "distance_to_the_next_conduction_band_of_its_spin_eV": 1.97, "distance_to_the_conduction_bottom_of_the_other_spin_eV": 1.25, "hole_mass_mₑ": "over 50", "hole_masses_by_direction_mₑ": {"at 17° from [10−1]": 42, "along b": "over 50", "at 20° from [101]": "over 50"}, "hole_density_of_states_mass_mₑ": 28, "effective_density_of_valence_states_at_300_K_per_cm3": 3.8e+21, "valence_top_at": "zone-boundary point k = (0, 1, 0)", "distance_to_the_next_valence_band_of_its_spin_eV": 0.0, "distance_to_the_valence_top_of_the_other_spin_eV": "over 3"}, "structure": {"cell": {"a": 5.276, "b": 9.073, "c": 5.577, "beta": 90.47}, "sites": [["Li", "2a", 0, 0, 0], ["Ba", "2b", 0, 0.3321, 0.5], ["V", "2a", 0, 0.6653, 0], ["F", "4c", 0.1182, 0.8275, 0.2002], ["F", "4c", 0.1823, 0.5276, 0.2011], ["F", "4c", 0.1974, 0.1479, 0.1991]], "relaxed_in": "r²SCAN+U (U = 1 eV on V)", "starting_structure": "a calculated one from the Alexandria database"}, "ground_state": {"method": "r²SCAN+U", "program": "dft", "energy_above_hull_meV_per_atom": 23, "magnetic_order": "ferromagnetic", "kind_of_order_is_decided_in_this_method": false}, "notes_on_the_results": {"notes": ["The conduction band comes within 0.02 eV of its bottom at a point near k = (0.37, 0, −0.35) too.", "Electrons, whose edge lies at the zone-boundary point k = (0.5, 0.5, −0.5): 57 mₑ along [101], 2400 at 3° from [10−1] and 4400 along b, with a harmonic mean of 160. Their band comes within 0.02 eV of that edge at a point near k = (0.37, 0, −0.35), where the gap counts as direct. Their density-of-states mass, that of one band with both spins which would hold as many carriers as all their valleys do, is 31.7 mₑ. At the edge's own wavevector, the next band of its spin lies 2.10 eV higher. Among the states within 0.1 eV of the edge, that vertical distance falls to about 1.97 eV. The other spin's edge lies about 1.25 eV higher.", "The valence band comes within 0.02 eV of its top at a point near k = (0.37, 0, −0.35) too.", "Holes, whose edge lies at the zone-boundary point k = (0, 1, 0): 41.7 mₑ at 17° from [10−1], 81 along b and 340 at 20° from [101], with a harmonic mean of 76. Their band comes within 0.02 eV of that edge at a point near k = (0.37, 0, −0.35), where the gap counts as direct. Their density-of-states mass, that of one band with both spins which would hold as many carriers as all their valleys do, is 28.4 mₑ. At the edge's own wavevector, the next band of its spin lies 0.05 eV lower. Among the states within 0.1 eV of the edge, that vertical distance falls to zero. The other spin's edge lies about 3.49 eV lower.", "The gap of these bands, 1.92 eV, is well under HSE06's, 3.73, but HSE06 can overstate the gaps of such compounds, so either may be the nearer.", "The remaining notes are on the crystal's structure and ground state.", "The crystal's relaxation began in space group P312 with 9 atoms in the primitive cell, and didn't keep that symmetry.", "The magnetic order is undecided, since the lowest states are too close to rank with confidence."], "on_the_method": {"known_error": "We have no test on magnets or on bands as narrow as its electrons' and holes', whose masses depend strongly on the functional and the U, and whose real carriers often hop as small polarons."}}, "run_times": {"this_property": ["r²SCAN+U single point with band energies, 5 runs (9 atoms, 288 k-points, spin-polarised): from 9 s (bands at 116 k-points) to 45 s (bands at 320 k-points) on 16 vCPUs, summing to 2.0 min.", "BoltzTraP2, band interpolation and Boltzmann transport (9 atoms, 3 bands, 116 irreducible k-points): 3 s on 4 vCPUs (AMD EPYC).", "Together these used 32 vCPU-minutes."]}}